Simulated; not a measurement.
{"formula": "Ca3Si2O7", "space_group": "Ima2", "property": "infrared spectrum", "method": {"name": "r²SCAN, from the harmonic vibrations at Γ and the Born charges", "program": "dft", "known_error": "In our tests of r²SCAN on 200 measured infrared and Raman lines of 41 crystals, half of the frequencies were within 1.6% and nine in ten within 7%, soft ones worst, but no intensity was compared with a measurement."}, "notes": ["By symmetry, the optical modes are 33A2, seen in Raman spectra alone; and 36A1 + 34B1 + 38B2, seen in both Raman and infrared spectra.", "Only a few kinds of bond are examined in naming a mode's motion, so it may also stretch others.", "The lines are at their harmonic, transverse frequencies. Stability away from Γ wasn't calculated. Intensities are areas, averaged over directions and for a mole of the formula as it's written. A relative one has the largest as 100, and is null where symmetry forbids the line. Brackets give the direction of the field that is absorbed. Only the main shares of the kinetic energy are given.", "The remaining notes are on the crystal's structure and ground state.", "The gap in r²SCAN is typically 20 to 30% too narrow, by our tests."], "structure": {"cell": {"a": 21.97, "b": 5.084, "c": 11.436}, "sites": [["Ca", "4a", 0, 0, 0], ["Ca", "4b", 0.25, 0.0011, 0.2984], ["Ca", "8c", 0.1043, 0.5031, 0.23], ["Ca", "8c", 0.1682, 0.5032, 0.5231], ["Si", "4a", 0, 0, 0.2527], ["Si", "4b", 0.25, 0.5728, 0.1092], ["Si", "8c", 0.1004, 0.0588, 0.4204], ["O", "4b", 0.25, 0.2473, 0.6095], ["O", "4b", 0.25, 0.7078, 0.9779], ["O", "8c", 0.041, 0.1878, 0.3429], ["O", "8c", 0.0419, 0.6788, 0.6716], ["O", "8c", 0.0917, 0.1931, 0.5476], ["O", "8c", 0.0962, 0.7426, 0.4156], ["O", "8c", 0.1589, 0.1983, 0.3584], ["O", "8c", 0.1912, 0.7032, 0.176]], "relaxed_in": "r²SCAN", "starting_structure": "a measured one from the Crystallography Open Database"}, "values": {"infrared_active_lines": 108, "strongest_line_cm-1": 826, "its_intensity_km_per_mol": 630, "total_intensity_km_per_mol": 7589, "highest_polar_longitudinal_frequency_cm-1": 1075, "lines": [{"frequency_cm-1": 86, "symmetry": "B1 (∥ a)", "relative_intensity": 3, "raman_active": true, "kinetic_energy": "Ca 54%, O 36%"}, {"frequency_cm-1": 92, "symmetry": "B2 (∥ b)", "relative_intensity": 0, "raman_active": true, "kinetic_energy": "Ca 44%, O 43%"}, {"frequency_cm-1": 95, "symmetry": "A2", "relative_intensity": null, "raman_active": true, "kinetic_energy": "Ca 73%, O 23%"}, {"frequency_cm-1": 110, "symmetry": "A2", "relative_intensity": null, "raman_active": true, "kinetic_energy": "O 49%, Ca 32%, Si 18%"}, {"frequency_cm-1": 111, "symmetry": "B2 (∥ b)", "relative_intensity": 1, "raman_active": true, "kinetic_energy": "O 52%, Ca 24%, Si 24%"}, {"frequency_cm-1": 115, "symmetry": "A1 (∥ c)", "relative_intensity": 1, "raman_active": true, "kinetic_energy": "Ca 47%, O 36%, Si 17%"}, {"frequency_cm-1": 117, "symmetry": "B1 (∥ a)", "relative_intensity": 2, "raman_active": true, "kinetic_energy": "Ca 68%, O 21%"}, {"frequency_cm-1": 126, "symmetry": "B1 (∥ a)", "relative_intensity": 9, "raman_active": true, "kinetic_energy": "O 41%, Ca 38%, Si 20%"}, {"frequency_cm-1": 127, "symmetry": "A1 (∥ c)", "relative_intensity": 0, "raman_active": true, "kinetic_energy": "Ca 41%, O 39%, Si 19%"}, {"frequency_cm-1": 128, "symmetry": "B2 (∥ b)", "relative_intensity": 0, "raman_active": true, "kinetic_energy": "Ca 53%, O 35%"}, {"frequency_cm-1": 129, "symmetry": "A2", "relative_intensity": null, "raman_active": true, "kinetic_energy": "O 51%, Ca 29%, Si 20%"}, {"frequency_cm-1": 142, "symmetry": "B1 (∥ a)", "relative_intensity": 0, "raman_active": true, "kinetic_energy": "Ca 46%, O 45%"}, {"frequency_cm-1": 144, "symmetry": "B2 (∥ b)", "relative_intensity": 3, "raman_active": true, "kinetic_energy": "Ca 64%, O 26%"}, {"frequency_cm-1": 147, "symmetry": "A2", "relative_intensity": null, "raman_active": true, "kinetic_energy": "Ca 52%, O 33%, Si 16%"}, {"frequency_cm-1": 150, "symmetry": "A1 (∥ c)", "relative_intensity": 0, "raman_active": true, "kinetic_energy": "Ca 60%, O 31%"}, {"frequency_cm-1": 153, "symmetry": "B2 (∥ b)", "relative_intensity": 0, "raman_active": true, "kinetic_energy": "Ca 68%, O 24%"}, {"frequency_cm-1": 154, "symmetry": "A1 (∥ c)", "relative_intensity": 2, "raman_active": true, "kinetic_energy": "O 56%, Ca 28%, Si 16%"}, {"frequency_cm-1": 161, "symmetry": "B1 (∥ a)", "relative_intensity": 0, "raman_active": true, "kinetic_energy": "Ca 62%, O 27%"}, {"frequency_cm-1": 162, "symmetry": "A2", "relative_intensity": null, "raman_active": true, "kinetic_energy": "Ca 58%, O 39%"}, {"frequency_cm-1": 170, "symmetry": "B2 (∥ b)", "relative_intensity": 6, "raman_active": true, "kinetic_energy": "Ca 50%, O 42%"}, {"frequency_cm-1": 176, "symmetry": "B1 (∥ a)", "relative_intensity": 7, "raman_active": true, "kinetic_energy": "Ca 56%, O 38%"}, {"frequency_cm-1": 180, "symmetry": "A2", "relative_intensity": null, "raman_active": true, "kinetic_energy": "O 55%, Ca 28%, Si 17%"}, {"frequency_cm-1": 180, "symmetry": "B2 (∥ b)", "relative_intensity": 2, "raman_active": true, "kinetic_energy": "Ca 69%, O 24%"}, {"frequency_cm-1": 181, "symmetry": "B1 (∥ a)", "relative_intensity": 5, "raman_active": true, "kinetic_energy": "Ca 61%, O 29%"}, {"frequency_cm-1": 185, "symmetry": "A1 (∥ c)", "relative_intensity": 12, "raman_active": true, "kinetic_energy": "O 47%, Ca 39%"}, {"frequency_cm-1": 190, "symmetry": "B2 (∥ b)", "relative_intensity": 0, "raman_active": true, "kinetic_energy": "Ca 78%, O 18%"}, {"frequency_cm-1": 193, "symmetry": "B1 (∥ a)", "relative_intensity": 14, "raman_active": true, "kinetic_energy": "Ca 61%, O 33%"}, {"frequency_cm-1": 198, "symmetry": "A1 (∥ c)", "relative_intensity": 4, "raman_active": true, "kinetic_energy": "Ca 58%, O 33%"}, {"frequency_cm-1": 199, "symmetry": "A2", "relative_intensity": null, "raman_active": true, "kinetic_energy": "O 46%, Ca 40%"}, {"frequency_cm-1": 201, "symmetry": "B1 (∥ a)", "relative_intensity": 0, "raman_active": true, "kinetic_energy": "O 52%, Ca 28%, Si 20%"}, {"frequency_cm-1": 205, "symmetry": "B2 (∥ b)", "relative_intensity": 1, "raman_active": true, "kinetic_energy": "Ca 57%, O 32%"}, {"frequency_cm-1": 205, "symmetry": "A1 (∥ c)", "relative_intensity": 0, "raman_active": true, "kinetic_energy": "O 48%, Ca 39%"}, {"frequency_cm-1": 209, "symmetry": "B1 (∥ a)", "relative_intensity": 3, "raman_active": true, "kinetic_energy": "Ca 63%, O 35%"}, {"frequency_cm-1": 218, "symmetry": "A1 (∥ c)", "relative_intensity": 3, "raman_active": true, "kinetic_energy": "Ca 62%, O 30%"}, {"frequency_cm-1": 219, "symmetry": "A2", "relative_intensity": null, "raman_active": true, "kinetic_energy": "Ca 66%, O 33%"}, {"frequency_cm-1": 223, "symmetry": "B2 (∥ b)", "relative_intensity": 1, "raman_active": true, "kinetic_energy": "O 51%, Ca 42%"}, {"frequency_cm-1": 230, "symmetry": "A1 (∥ c)", "relative_intensity": 16, "raman_active": true, "kinetic_energy": "Ca 75%, O 21%"}, {"frequency_cm-1": 233, "symmetry": "B1 (∥ a)", "relative_intensity": 0, "raman_active": true, "kinetic_energy": "Ca 61%, O 31%"}, {"frequency_cm-1": 241, "symmetry": "A2", "relative_intensity": null, "raman_active": true, "kinetic_energy": "O 58%, Ca 30%"}, {"frequency_cm-1": 241, "symmetry": "B2 (∥ b)", "relative_intensity": 2, "raman_active": true, "kinetic_energy": "Ca 50%, O 33%, Si 17%"}, {"frequency_cm-1": 244, "symmetry": "A1 (∥ c)", "relative_intensity": 4, "raman_active": true, "kinetic_energy": "O 50%, Ca 49%"}, {"frequency_cm-1": 244, "symmetry": "A2", "relative_intensity": null, "raman_active": true, "kinetic_energy": "O 52%, Ca 40%"}, {"frequency_cm-1": 246, "symmetry": "B2 (∥ b)", "relative_intensity": 0, "raman_active": true, "kinetic_energy": "Ca 48%, O 41%"}, {"frequency_cm-1": 252, "symmetry": "B1 (∥ a)", "relative_intensity": 0, "raman_active": true, "kinetic_energy": "O 85%", "motion": "turns SiO₄ groups"}, {"frequency_cm-1": 253, "symmetry": "A1 (∥ c)", "relative_intensity": 3, "raman_active": true, "kinetic_energy": "Ca 61%, O 33%"}, {"frequency_cm-1": 253, "symmetry": "B2 (∥ b)", "relative_intensity": 14, "raman_active": true, "kinetic_energy": "O 64%, Ca 21%"}, {"frequency_cm-1": 254, "symmetry": "A2", "relative_intensity": null, "raman_active": true, "kinetic_energy": "O 58%, Ca 38%"}, {"frequency_cm-1": 256, "symmetry": "A2", "relative_intensity": null, "raman_active": true, "kinetic_energy": "Ca 70%, O 27%"}, {"frequency_cm-1": 257, "symmetry": "A1 (∥ c)", "relative_intensity": 23, "raman_active": true, "kinetic_energy": "O 51%, Ca 45%"}, {"frequency_cm-1": 264, "symmetry": "A2", "relative_intensity": null, "raman_active": true, "kinetic_energy": "Ca 53%, O 38%"}, {"frequency_cm-1": 269, "symmetry": "B1 (∥ a)", "relative_intensity": 7, "raman_active": true, "kinetic_energy": "Ca 43%, O 42%"}, {"frequency_cm-1": 272, "symmetry": "B2 (∥ b)", "relative_intensity": 32, "raman_active": true, "kinetic_energy": "Ca 45%, O 44%"}, {"frequency_cm-1": 273, "symmetry": "A1 (∥ c)", "relative_intensity": 0, "raman_active": true, "kinetic_energy": "Ca 57%, O 33%"}, {"frequency_cm-1": 278, "symmetry": "B1 (∥ a)", "relative_intensity": 0, "raman_active": true, "kinetic_energy": "O 64%, Ca 29%"}, {"frequency_cm-1": 278, "symmetry": "A1 (∥ c)", "relative_intensity": 18, "raman_active": true, "kinetic_energy": "O 48%, Ca 37%"}, {"frequency_cm-1": 282, "symmetry": "A2", "relative_intensity": null, "raman_active": true, "kinetic_energy": "O 55%, Ca 38%"}, {"frequency_cm-1": 283, "symmetry": "B2 (∥ b)", "relative_intensity": 4, "raman_active": true, "kinetic_energy": "O 64%, Ca 31%"}, {"frequency_cm-1": 284, "symmetry": "B1 (∥ a)", "relative_intensity": 0, "raman_active": true, "kinetic_energy": "O 61%, Ca 33%"}, {"frequency_cm-1": 298, "symmetry": "A2", "relative_intensity": null, "raman_active": true, "kinetic_energy": "O 67%, Ca 26%"}, {"frequency_cm-1": 298, "symmetry": "A1 (∥ c)", "relative_intensity": 1, "raman_active": true, "kinetic_energy": "O 75%, Ca 20%"}, {"frequency_cm-1": 299, "symmetry": "B2 (∥ b)", "relative_intensity": 16, "raman_active": true, "kinetic_energy": "Ca 47%, O 43%"}, {"frequency_cm-1": 301, "symmetry": "B2 (∥ b)", "relative_intensity": 11, "raman_active": true, "kinetic_energy": "O 58%, Ca 33%"}, {"frequency_cm-1": 306, "symmetry": "B1 (∥ a)", "relative_intensity": 4, "raman_active": true, "kinetic_energy": "O 62%, Ca 34%"}, {"frequency_cm-1": 318, "symmetry": "A1 (∥ c)", "relative_intensity": 30, "raman_active": true, "kinetic_energy": "O 67%, Ca 29%"}, {"frequency_cm-1": 318, "symmetry": "B2 (∥ b)", "relative_intensity": 7, "raman_active": true, "kinetic_energy": "O 75%, Ca 18%"}, {"frequency_cm-1": 321, "symmetry": "A2", "relative_intensity": null, "raman_active": true, "kinetic_energy": "O 62%, Ca 29%"}, {"frequency_cm-1": 330, "symmetry": "A2", "relative_intensity": null, "raman_active": true, "kinetic_energy": "O 73%, Ca 22%"}, {"frequency_cm-1": 332, "symmetry": "B1 (∥ a)", "relative_intensity": 26, "raman_active": true, "kinetic_energy": "O 78%", "motion": "bends Si₃O₁₀ groups"}, {"frequency_cm-1": 337, "symmetry": "B1 (∥ a)", "relative_intensity": 11, "raman_active": true, "kinetic_energy": "O 57%, Ca 21%, Si 21%"}, {"frequency_cm-1": 341, "symmetry": "A1 (∥ c)", "relative_intensity": 0, "raman_active": true, "kinetic_energy": "O 79%, Ca 15%", "motion": "bends Si₃O₁₀ groups"}, {"frequency_cm-1": 345, "symmetry": "B2 (∥ b)", "relative_intensity": 8, "raman_active": true, "kinetic_energy": "O 60%, Si 26%", "motion": "bends Si₃O₁₀ groups"}, {"frequency_cm-1": 350, "symmetry": "A1 (∥ c)", "relative_intensity": 0, "raman_active": true, "kinetic_energy": "Ca 45%, O 40%, Si 15%"}, {"frequency_cm-1": 352, "symmetry": "B1 (∥ a)", "relative_intensity": 25, "raman_active": true, "kinetic_energy": "O 67%, Ca 28%", "motion": "bends Si₃O₁₀ groups"}, {"frequency_cm-1": 356, "symmetry": "A2", "relative_intensity": null, "raman_active": true, "kinetic_energy": "O 64%, Ca 31%"}, {"frequency_cm-1": 361, "symmetry": "B2 (∥ b)", "relative_intensity": 0, "raman_active": true, "kinetic_energy": "O 53%, Ca 39%"}, {"frequency_cm-1": 362, "symmetry": "A1 (∥ c)", "relative_intensity": 0, "raman_active": true, "kinetic_energy": "O 70%, Ca 21%", "motion": "bends Si₃O₁₀ groups"}, {"frequency_cm-1": 374, "symmetry": "A2", "relative_intensity": null, "raman_active": true, "kinetic_energy": "O 71%", "motion": "bends Si₃O₁₀ groups"}, {"frequency_cm-1": 389, "symmetry": "B2 (∥ b)", "relative_intensity": 26, "raman_active": true, "kinetic_energy": "O 69%, Ca 26%"}, {"frequency_cm-1": 391, "symmetry": "B1 (∥ a)", "relative_intensity": 9, "raman_active": true, "kinetic_energy": "O 80%, Ca 17%", "motion": "bends Si₃O₁₀ groups"}, {"frequency_cm-1": 396, "symmetry": "B2 (∥ b)", "relative_intensity": 3, "raman_active": true, "kinetic_energy": "O 84%", "motion": "bends Si₃O₁₀ groups"}, {"frequency_cm-1": 398, "symmetry": "B1 (∥ a)", "relative_intensity": 3, "raman_active": true, "kinetic_energy": "O 89%", "motion": "bends Si₃O₁₀ groups"}, {"frequency_cm-1": 399, "symmetry": "A1 (∥ c)", "relative_intensity": 0, "raman_active": true, "kinetic_energy": "O 90%"}, {"frequency_cm-1": 412, "symmetry": "A2", "relative_intensity": null, "raman_active": true, "kinetic_energy": "O 95%", "motion": "bends SiO₄ groups"}, {"frequency_cm-1": 413, "symmetry": "B2 (∥ b)", "relative_intensity": 1, "raman_active": true, "kinetic_energy": "O 91%", "motion": "bends SiO₄ groups"}, {"frequency_cm-1": 421, "symmetry": "B1 (∥ a)", "relative_intensity": 9, "raman_active": true, "kinetic_energy": "O 91%", "motion": "bends SiO₄ groups"}, {"frequency_cm-1": 423, "symmetry": "A2", "relative_intensity": null, "raman_active": true, "kinetic_energy": "O 84%", "motion": "bends Si₃O₁₀ groups"}, {"frequency_cm-1": 430, "symmetry": "B1 (∥ a)", "relative_intensity": 1, "raman_active": true, "kinetic_energy": "O 70%, Si 23%", "motion": "bends Si₃O₁₀ groups"}, {"frequency_cm-1": 430, "symmetry": "A1 (∥ c)", "relative_intensity": 11, "raman_active": true, "kinetic_energy": "O 90%", "motion": "bends Si₃O₁₀ groups"}, {"frequency_cm-1": 435, "symmetry": "B2 (∥ b)", "relative_intensity": 2, "raman_active": true, "kinetic_energy": "O 70%, Si 25%", "motion": "bends Si₃O₁₀ groups"}, {"frequency_cm-1": 470, "symmetry": "B1 (∥ a)", "relative_intensity": 48, "raman_active": true, "kinetic_energy": "O 63%, Si 36%", "motion": "bends Si₃O₁₀ groups"}, {"frequency_cm-1": 476, "symmetry": "A2", "relative_intensity": null, "raman_active": true, "kinetic_energy": "O 79%, Si 17%", "motion": "bends Si₃O₁₀ groups"}, {"frequency_cm-1": 478, "symmetry": "B2 (∥ b)", "relative_intensity": 0, "raman_active": true, "kinetic_energy": "O 64%, Si 34%", "motion": "bends Si₃O₁₀ groups"}, {"frequency_cm-1": 480, "symmetry": "A1 (∥ c)", "relative_intensity": 0, "raman_active": true, "kinetic_energy": "O 87%", "motion": "bends Si₃O₁₀ groups"}, {"frequency_cm-1": 495, "symmetry": "A2", "relative_intensity": null, "raman_active": true, "kinetic_energy": "O 70%, Si 26%"}, {"frequency_cm-1": 507, "symmetry": "B1 (∥ a)", "relative_intensity": 3, "raman_active": true, "kinetic_energy": "O 76%, Si 23%", "motion": "bends Si₃O₁₀ groups"}, {"frequency_cm-1": 507, "symmetry": "A1 (∥ c)", "relative_intensity": 37, "raman_active": true, "kinetic_energy": "O 76%, Si 23%", "motion": "bends Si₃O₁₀ groups"}, {"frequency_cm-1": 510, "symmetry": "B2 (∥ b)", "relative_intensity": 11, "raman_active": true, "kinetic_energy": "O 81%, Si 18%", "motion": "bends Si₃O₁₀ groups"}, {"frequency_cm-1": 520, "symmetry": "A2", "relative_intensity": null, "raman_active": true, "kinetic_energy": "O 87%", "motion": "bends Si₃O₁₀ groups"}, {"frequency_cm-1": 525, "symmetry": "A1 (∥ c)", "relative_intensity": 1, "raman_active": true, "kinetic_energy": "O 78%, Si 19%", "motion": "bends SiO₄ groups"}, {"frequency_cm-1": 528, "symmetry": "B2 (∥ b)", "relative_intensity": 0, "raman_active": true, "kinetic_energy": "O 80%, Si 17%", "motion": "bends SiO₄ groups"}, {"frequency_cm-1": 534, "symmetry": "B1 (∥ a)", "relative_intensity": 0, "raman_active": true, "kinetic_energy": "O 81%, Si 16%"}, {"frequency_cm-1": 543, "symmetry": "A1 (∥ c)", "relative_intensity": 3, "raman_active": true, "kinetic_energy": "O 84%", "motion": "bends Si₃O₁₀ groups"}, {"frequency_cm-1": 546, "symmetry": "A2", "relative_intensity": null, "raman_active": true, "kinetic_energy": "O 80%, Si 16%"}, {"frequency_cm-1": 560, "symmetry": "B1 (∥ a)", "relative_intensity": 0, "raman_active": true, "kinetic_energy": "O 75%, Si 23%", "motion": "bends Si₃O₁₀ groups"}, {"frequency_cm-1": 562, "symmetry": "A1 (∥ c)", "relative_intensity": 1, "raman_active": true, "kinetic_energy": "O 75%, Si 22%", "motion": "bends SiO₄ groups"}, {"frequency_cm-1": 563, "symmetry": "B2 (∥ b)", "relative_intensity": 11, "raman_active": true, "kinetic_energy": "O 79%, Si 19%"}, {"frequency_cm-1": 569, "symmetry": "B2 (∥ b)", "relative_intensity": 2, "raman_active": true, "kinetic_energy": "O 75%, Si 22%"}, {"frequency_cm-1": 576, "symmetry": "A1 (∥ c)", "relative_intensity": 22, "raman_active": true, "kinetic_energy": "O 78%, Si 20%", "motion": "bends Si₃O₁₀ groups"}, {"frequency_cm-1": 586, "symmetry": "A2", "relative_intensity": null, "raman_active": true, "kinetic_energy": "O 83%", "motion": "bends Si₃O₁₀ groups"}, {"frequency_cm-1": 666, "symmetry": "A1 (∥ c)", "relative_intensity": 0, "raman_active": true, "kinetic_energy": "O 60%, Si 39%", "motion": "stretches Si–O symmetrically"}, {"frequency_cm-1": 676, "symmetry": "A2", "relative_intensity": null, "raman_active": true, "kinetic_energy": "O 63%, Si 36%", "motion": "stretches Si–O symmetrically"}, {"frequency_cm-1": 706, "symmetry": "B1 (∥ a)", "relative_intensity": 4, "raman_active": true, "kinetic_energy": "O 52%, Si 47%", "motion": "stretches Si–O"}, {"frequency_cm-1": 708, "symmetry": "B2 (∥ b)", "relative_intensity": 23, "raman_active": true, "kinetic_energy": "O 52%, Si 47%", "motion": "stretches Si–O"}, {"frequency_cm-1": 821, "symmetry": "A1 (∥ c)", "relative_intensity": 7, "raman_active": true, "kinetic_energy": "O 93%", "motion": "stretches Si–O"}, {"frequency_cm-1": 821, "symmetry": "B2 (∥ b)", "relative_intensity": 0, "raman_active": true, "kinetic_energy": "O 82%, Si 18%", "motion": "stretches Si–O"}, {"frequency_cm-1": 826, "symmetry": "B1 (∥ a)", "relative_intensity": 100, "raman_active": true, "kinetic_energy": "O 79%, Si 21%", "motion": "stretches Si–O"}, {"frequency_cm-1": 830, "symmetry": "B2 (∥ b)", "relative_intensity": 1, "raman_active": true, "kinetic_energy": "O 92%", "motion": "stretches Si–O"}, {"frequency_cm-1": 849, "symmetry": "A2", "relative_intensity": null, "raman_active": true, "kinetic_energy": "O 84%, Si 16%", "motion": "stretches Si–O"}, {"frequency_cm-1": 851, "symmetry": "A1 (∥ c)", "relative_intensity": 45, "raman_active": true, "kinetic_energy": "O 81%, Si 19%", "motion": "stretches Si–O"}, {"frequency_cm-1": 864, "symmetry": "A1 (∥ c)", "relative_intensity": 15, "raman_active": true, "kinetic_energy": "O 68%, Si 32%", "motion": "stretches Si–O"}, {"frequency_cm-1": 880, "symmetry": "B2 (∥ b)", "relative_intensity": 7, "raman_active": true, "kinetic_energy": "O 59%, Si 41%", "motion": "stretches Si–O antisymmetrically"}, {"frequency_cm-1": 884, "symmetry": "A2", "relative_intensity": null, "raman_active": true, "kinetic_energy": "O 57%, Si 43%", "motion": "stretches Si–O antisymmetrically"}, {"frequency_cm-1": 888, "symmetry": "B1 (∥ a)", "relative_intensity": 45, "raman_active": true, "kinetic_energy": "O 69%, Si 31%", "motion": "stretches Si–O antisymmetrically"}, {"frequency_cm-1": 896, "symmetry": "B2 (∥ b)", "relative_intensity": 14, "raman_active": true, "kinetic_energy": "O 79%, Si 20%", "motion": "stretches Si–O antisymmetrically"}, {"frequency_cm-1": 898, "symmetry": "A1 (∥ c)", "relative_intensity": 51, "raman_active": true, "kinetic_energy": "O 85%", "motion": "stretches Si–O"}, {"frequency_cm-1": 904, "symmetry": "A2", "relative_intensity": null, "raman_active": true, "kinetic_energy": "O 86%", "motion": "stretches Si–O"}, {"frequency_cm-1": 914, "symmetry": "B1 (∥ a)", "relative_intensity": 14, "raman_active": true, "kinetic_energy": "O 66%, Si 33%", "motion": "stretches Si–O antisymmetrically"}, {"frequency_cm-1": 921, "symmetry": "B1 (∥ a)", "relative_intensity": 21, "raman_active": true, "kinetic_energy": "O 57%, Si 42%", "motion": "stretches Si–O antisymmetrically"}, {"frequency_cm-1": 928, "symmetry": "A1 (∥ c)", "relative_intensity": 3, "raman_active": true, "kinetic_energy": "O 54%, Si 46%", "motion": "stretches Si–O antisymmetrically"}, {"frequency_cm-1": 931, "symmetry": "B2 (∥ b)", "relative_intensity": 73, "raman_active": true, "kinetic_energy": "O 54%, Si 46%", "motion": "stretches Si–O antisymmetrically"}, {"frequency_cm-1": 944, "symmetry": "A1 (∥ c)", "relative_intensity": 57, "raman_active": true, "kinetic_energy": "O 59%, Si 41%", "motion": "stretches Si–O antisymmetrically"}, {"frequency_cm-1": 947, "symmetry": "A2", "relative_intensity": null, "raman_active": true, "kinetic_energy": "O 61%, Si 39%", "motion": "stretches Si–O antisymmetrically"}, {"frequency_cm-1": 955, "symmetry": "B2 (∥ b)", "relative_intensity": 28, "raman_active": true, "kinetic_energy": "O 56%, Si 44%", "motion": "stretches Si–O antisymmetrically"}, {"frequency_cm-1": 973, "symmetry": "A1 (∥ c)", "relative_intensity": 12, "raman_active": true, "kinetic_energy": "O 55%, Si 45%", "motion": "stretches Si–O antisymmetrically"}, {"frequency_cm-1": 973, "symmetry": "B1 (∥ a)", "relative_intensity": 3, "raman_active": true, "kinetic_energy": "O 53%, Si 47%", "motion": "stretches Si–O antisymmetrically"}, {"frequency_cm-1": 979, "symmetry": "B2 (∥ b)", "relative_intensity": 51, "raman_active": true, "kinetic_energy": "O 55%, Si 45%", "motion": "stretches Si–O antisymmetrically"}, {"frequency_cm-1": 993, "symmetry": "A2", "relative_intensity": null, "raman_active": true, "kinetic_energy": "O 54%, Si 45%", "motion": "stretches Si–O antisymmetrically"}, {"frequency_cm-1": 995, "symmetry": "A1 (∥ c)", "relative_intensity": 10, "raman_active": true, "kinetic_energy": "O 62%, Si 38%", "motion": "stretches Si–O"}, {"frequency_cm-1": 1015, "symmetry": "A2", "relative_intensity": null, "raman_active": true, "kinetic_energy": "O 60%, Si 40%", "motion": "stretches Si–O"}, {"frequency_cm-1": 1041, "symmetry": "B2 (∥ b)", "relative_intensity": 38, "raman_active": true, "kinetic_energy": "O 56%, Si 44%", "motion": "stretches Si–O antisymmetrically"}, {"frequency_cm-1": 1046, "symmetry": "B1 (∥ a)", "relative_intensity": 22, "raman_active": true, "kinetic_energy": "O 56%, Si 44%", "motion": "stretches Si–O antisymmetrically"}]}, "ground_state": {"method": "r²SCAN", "program": "dft", "energy_above_hull_meV_per_atom": 1, "magnetic_order": "none"}, "notes_on_the_results": {"notes": ["The Born charges, as means over directions and each element's atoms, are 2.37 for Ca, 2.92 for Si and −1.85 for O. A line's dipole needn't follow from the mean Born charges, since their principal values run from 1.90 to 2.76 for Ca and from −2.65 to −1.24 for O."]}, "run_times": {"this_property": ["r²SCAN DFPT Γ-point phonons, permittivity and Born charges with their ground state (48 atoms, 24 k-points, further k-points of its own for the field's response): 4.6 min on 16 vCPUs (AMD EPYC)."]}}